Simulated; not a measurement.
{"formula": "La2Co12As7", "space_group": "P-6", "property": "orbital make-up of the electronic states", "method": {"name": "r²SCAN, with Löwdin's projections of the states", "program": "our DFT code", "known_error": "In our tests on 61 crystals, our DFT code and VASP agreed within 0.05 eV on a centre and 1 point on a share nine times in ten, but another choice of orbitals often changes a share by 10 to 60% of itself, and typically moves a centre by 0.1 eV, or by 0.3 for an early metal's d and 0.7 for a metal's p."}, "notes": ["Our DFT code projects the states on free atoms' orbitals, made orthogonal by Löwdin's method, and our own script averages over energy, so counts and shares are approximate.", "A shell's centre is the mean energy of the middle 80% of its filled states, over all its element's atoms, and its marks are the means around their 10% and 90% points. Its count includes its share of the bonds, so a formally empty shell has one too.", "Energies are from the Fermi level, and states are counted down to −12 eV, or −17 for La 5d, As 4s and As 4p. A shell may have gaps between its marks, so its centre is a mean and needn't be a level. Weight in a distant band can pull a mark far out, and the centre too.", "Densities of states are of both spins, and are converged to about 5%, except beside narrow peaks and in dips. Those at the Fermi level are averaged over about 0.1 eV, so beside a steep edge they take in its tail.", "The rest of the states lies in shells that aren't named, such as most elements' outer s, or in no orbital, as between the atoms. Most metals' empty p shells aren't projected on, so their neighbours' counts and shares take in part of that weight.", "The d shell of La is wide enough to take in part of the neighbours' states, so its weight in the filled states and at the Fermi level can be too high.", "The f shell of La is empty in the free atom, so its count is mixed in from other states, and its weight in the filled states and at the Fermi level depends much on the projection.", "The remaining notes are on the crystal's structure and ground state.", "r²SCAN puts the magnetic metals Cr, Fe and Co too low in energy beside many of their compounds, so one that has been made can seem unstable, most of all where that element is among its competing phases.", "r²SCAN can give a metal moments that are too large, or that the real one lacks, and can choose the wrong order."], "values": {"filled_shells": {"La 5d": {"electrons_per_atom": 2.5, "centre_eV": null, "lower_mark_eV": null, "upper_mark_eV": -0.5}, "La 4f": {"electrons_per_atom": 0.2, "centre_eV": -1.81, "lower_mark_eV": -5.0, "upper_mark_eV": -0.3}, "Co 3d": {"electrons_per_atom": 7.9, "centre_eV": -1.89, "lower_mark_eV": -4.1, "upper_mark_eV": -0.6}, "As 4s": {"electrons_per_atom": 1.6, "centre_eV": -12.2, "lower_mark_eV": -13.3, "upper_mark_eV": -8.6}, "As 4p": {"electrons_per_atom": 3.8, "centre_eV": -4.69, "lower_mark_eV": -6.6, "upper_mark_eV": -2.0}}, "states_at_the_fermi_level_per_eV_per_atom": 0.44, "mean_states_per_eV_per_atom_in_ranges_from_the_fermi_level": {"−1.5 to 0 eV": 1.44, "−0.3 to 0 eV": 0.81, "0 to 0.3 eV": 0.29, "0 to 1.5 eV": 0.55}, "shares_at_the_fermi_level_percent": {"Co 3d": 72, "As 4p": 13, "La 5d": 7, "As 4s": 1, "La 4f": 1, "the rest": 5}, "states_at_the_fermi_level_per_eV_per_atom_of_its_element": {"La 5d": 0.34, "La 4f": 0.053, "Co 3d": 0.56, "As 4s": 0.017, "As 4p": 0.18}}, "structure": {"cell": {"a": 9.328, "c": 3.908}, "sites": [["La", "1a", 0, 0, 0], ["La", "1d", "1/3", "2/3", 0.5], ["Co", "3j", 0.0871, 0.3902, 0], ["Co", "3j", 0.3914, 0.205, 0], ["Co", "3k", 0.0446, 0.7585, 0.5], ["Co", "3k", 0.5631, 0.1343, 0.5], ["As", "1e", "2/3", "1/3", 0], ["As", "3j", 0.0721, 0.6371, 0], ["As", "3k", 0.2687, 0.0398, 0.5]], "relaxed_in": "r²SCAN", "starting_structure": "a calculated one from the Alexandria database"}, "ground_state": {"method": "r²SCAN", "program": "our DFT code", "energy_above_hull_meV_per_atom": 97, "magnetic_order": "ferromagnetic"}, "notes_on_the_results": {"notes": ["Part of La 5d lies far down, among the s bands, which pull its lower mark down to −9.8 eV, and can pull its centre too, which comes out at −3.10 eV, so neither is given as a value.", "Within 1.5 eV of the Fermi level the density of states, per eV and atom and averaged over about 0.1 eV, is highest (2.01) at −1.25 eV. It stays above half of that from −2.43 to −0.48 eV, which reaches beyond those 1.5 eV. Within 1.5 eV of the Fermi level it is lowest (0.26) at +0.30 eV."]}, "run_times": {"this_property": ["Our DFT code, r²SCAN single point with density of states (21 atoms, 225 k-points, 1,088-point k-mesh for the density of states, spin-polarised): 6.9 min on 16 vCPUs (Intel Xeon)."]}}